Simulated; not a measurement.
{"formula": "AgRuSbO6", "space_group": "C2/c", "property": "Mössbauer parameters", "of": {"nucleus": "99Ru"}, "method": {"name": "r²SCAN", "program": "dft", "known_error": "In our tests its isomer shifts missed 11 measured ones by 0.06 mm/s on average, of a range of 1.9."}, "notes": ["The parameters are for atoms at rest. Velocities are for the γ ray of 89.4 keV. The coupling is eQVzz, for the excited level's tabulated quadrupole moment Q of +231 mb (Stone, IAEA, INDC(NDS)-0833, 2021).", "The hyperfine field rests on the calculated magnetic order, leaves out its orbital and dipolar parts, which can be as large, and isn't given as a value. In our tests on two oxides, with parallel spins, it was 0.9 and 2.9 times the measured one.", "The isomer shift is against Ru metal, from the density at the nucleus by a straight line that is fitted to the measured shifts of 11 sites. Four of those are complex ions, which we calculated in salts of our own choice. We haven't compared this nucleus's calculated couplings with measured ones.", "Spin–orbit coupling is left out, which can move the gradients at and beside Sb. In our tests it moved some heavy elements' by next to nothing, and Bi's in Bi₂Se₃ by over half.", "The gradients are those of the magnetic state, whose order, uneven filling of the orbitals or slight distortion can give a site a gradient or an asymmetry that the structure's symmetry forbids.", "The gradient at Ru depends on how its open d shell is filled, which spin–orbit coupling, left out here, can change. In our tests on four salts of Fe with nearly degenerate d orbitals, the splittings were mostly 1.6 to 3 times too large.", "The remaining notes are on the crystal's structure and ground state.", "Without a U, r²SCAN can turn an insulating oxide or halide with moments into a metal.", "The magnetic orders were compared without spin–orbit coupling, which is strong on Ru, and can change which is lowest.", "r²SCAN can give a metal moments that are too large, or that the real one lacks, and can choose the wrong order."], "caution": "The crystal's structure or ground state is in some doubt; see the notes after the results.", "structure": {"cell": {"a": 5.331, "b": 8.862, "c": 9.552, "beta": 96.31}, "sites": [["Ag", "4a", 0, 0, 0], ["Ru", "4e", 0, 0.33, 0.25], ["Sb", "4e", 0, 0.665, 0.25], ["O", "8f", 0.1058, 0.4912, 0.1383], ["O", "8f", 0.1629, 0.1802, 0.1366], ["O", "8f", 0.1711, 0.1855, 0.6368]], "relaxed_in": "r²SCAN", "starting_structure": "a calculated one from the Alexandria database"}, "values": {"sites": {"Ru": {"isomer_shift_mm_per_s": 0.08, "quadrupole_coupling_mm_per_s": 0.2, "Vzz_1e21_V_per_m2": 2.57, "asymmetry": 0.63, "Vzz_axis": "at 76° to its shortest bond (to O)", "contact_hyperfine_field_T": null}}}, "ground_state": {"method": "r²SCAN", "program": "dft", "energy_above_hull_meV_per_atom": 50, "magnetic_order": "ferrimagnetic", "kind_of_order_is_decided_in_this_method": false}, "notes_on_the_results": {"notes": ["At Ru the calculation gives a contact hyperfine field of −43.0 T, counted as positive along the crystal's net spin moment.", "By Löwdin's projections, Ru's d orbitals hold 5.95 electrons, and dxy + dx²−y² − (dxz + dyz)/2 − dz² is −0.01, with z along the axis of Vzz. These counts move charge from anions to cations, so they compare only between sites with like neighbours, and to about 0.03 electron. A positive imbalance makes Vzz more positive, but uneven p orbitals, which aren't counted, often outweigh it.", "The remaining notes are on the crystal's structure and ground state.", "The crystal's relaxation began in space group P-31c with 18 atoms in the primitive cell, and didn't keep that symmetry.", "The magnetic order is undecided, since the lowest states are too close to rank with confidence."]}, "run_times": {"this_property": ["r²SCAN single point with electric field gradients, 2 runs (18 atoms, spin-polarised): 78 s (432 k-points) and 1.9 min (864 k-points) on 16 vCPUs (AMD EPYC).", "r²SCAN single point (18 atoms, 432 k-points, spin-polarised): 76 s on 16 vCPUs (AMD EPYC).", "Together these used 71 vCPU-minutes."]}}